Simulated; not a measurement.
{"material": "amorphous Al₀.₅Zr₀.₅O₁.₅N₀.₁₇ on GaN", "family": "amorphous insulators on GaN and silicon carbide", "design": {"channel": "GaN", "host": "Zr", "guest": "Al", "share": 0.5, "nitrogen": 0.1}, "what": "one cell of amorphous Al₀.₅Zr₀.₅O₁.₅N₀.₁₇", "formula": "Al21Zr21N7O63", "method": "Quenched from the melt with the learned potential PET-MAD, which also gave the vibrations, and relaxed with its cell in r²SCAN (our DFT code). The gap with vibrations is from one snapshot, so its difference from the gap at rest is noisy. A gap is at Γ. It passes over one filled level for every 20 anions, and up to as many empty ones that are spread over fewer than ten atoms. The optical permittivity is from r²SCAN in VASP.", "check_against_measurements": {"summary": "Barriers for holes were compared with 18 photoemission values from three groups, mostly of simple oxides on GaN. A change of insulator within one group's values was 0.63 eV off, against 1.03 eV for predicting no change, but among the metal oxides alone it was hardly better than predicting no change. Barriers for electrons failed the same check (1.6 eV off, no better than no change), and oxynitrides, the interface's own dipole and the other properties are unchecked.", "properties": {"barrier for holes": {"bar": "missed, with an error in a change of 0.63 eV, where 0.5 was allowed and predicting no change gives 1.03", "least_change_taken_as_resolved": "0.65 eV"}}, "failed": {"barrier for electrons": "an error in a change of 1.63 eV, against a bar of 0.50 and 1.60 for predicting no change"}}, "known_limit": "Against 12 measured cases on GaN and SiC, ten of this method's conduction edges were within about 0.8 eV, as often high as low. MgO's was about 3 eV too low, and that of an oxide of Al and Ti 1.5 eV too high. So a change in the barrier for electrons between insulators was no better than predicting none.", "caveats": ["By our own rule, a cell is partly crystallised if its cations' strongest Bragg peak is over half a perfect crystal's. Glassy ones have 0.15 to 0.4 of it, and some lie between.", "The hybrid's gaps of these glasses can miss those of real films by about 2 eV either way. Silica's is 9.9 eV against a measured 8.9 (Afanas'ev and Stesmans, 2000), and MgO's barriers on GaN are 2.3 eV for holes and 0.1 for electrons, against a measured 1.2 and 2.8 (Supardan and colleagues, 2019)."], "quench_ps": 13.8, "partly_crystallised": false, "density_g_cm3": 4.375, "optical_permittivity_zz": 4.024, "gap_ev": {"r2scan": 3.802, "hse06": 4.733, "dielectric_dependent_pbe0": 5.48, "dielectric_dependent_pbe0_with_vibrations": 5.447}, "cations": {"Al": {"anions_around": 4.429, "median_bond_angstrom": 1.811}, "Zr": {"anions_around": 6.333, "median_bond_angstrom": 2.132}}, "largest_force_left_ev_angstrom": 0.058, "structure_from_learned_potential": {"lattice_angstrom": [[11.085, 0.0, 0.0], [0.0, 11.085, 0.0], [0.0, 0.0, 11.085]], "sites_fractional": [["Al", 0.4533, 0.2545, 0.409], ["O", 0.8697, 0.6609, 0.6809], ["Zr", 0.0786, 0.0798, 0.0282], ["O", 0.9961, 0.2366, 0.1548], ["Zr", 0.9122, 0.4372, 0.4597], ["Al", 0.7119, 0.1157, 0.428], ["Al", 0.7099, 0.527, 0.9375], ["O", 0.6636, 0.7575, 0.4851], ["O", 0.3122, 0.3206, 0.4473], ["N", 0.1533, 0.9686, 0.8971], ["O", 0.777, 0.3631, 0.5823], ["Zr", 0.9862, 0.1242, 0.431], ["Zr", 0.7984, 0.78, 0.8117], ["O", 0.3631, 0.4075, 0.8518], ["O", 0.3588, 0.0758, 0.848], ["O", 0.271, 0.8232, 0.1147], ["O", 0.0433, 0.9292, 0.1379], ["Zr", 0.0028, 0.3218, 0.8846], ["O", 0.3236, 0.5498, 0.1559], ["Al", 0.5139, 0.0491, 0.7943], ["O", 0.7224, 0.2839, 0.1617], ["O", 0.1754, 0.5541, 0.376], ["Al", 0.1777, 0.9157, 0.2376], ["Al", 0.5941, 0.2784, 0.0599], ["O", 0.9698, 0.8687, 0.7303], ["O", 0.4132, 0.1425, 0.3075], ["O", 0.4911, 0.6286, 0.7381], ["O", 0.8697, 0.8832, 0.4048], ["O", 0.3086, 0.7381, 0.6261], ["O", 0.8783, 0.0749, 0.0609], ["Zr", 0.8864, 0.8676, 0.0685], ["Zr", 0.3211, 0.5956, 0.7717], ["O", 0.0919, 0.4379, 0.002], ["O", 0.6828, 0.4692, 0.7917], ["O", 0.4681, 0.9827, 0.1315], ["Al", 0.5858, 0.5273, 0.6731], ["Al", 0.073, 0.3396, 0.2498], ["O", 0.9215, 0.6288, 0.4365], ["Zr", 0.1486, 0.8356, 0.7523], ["O", 0.7583, 0.3998, 0.3641], ["N", 0.5231, 0.9458, 0.6649], ["O", 0.1342, 0.7732, 0.3068], ["Zr", 0.1908, 0.1234, 0.7687], ["Al", 0.9971, 0.572, 0.7163], ["O", 0.7989, 0.9376, 0.9069], ["O", 0.1236, 0.6557, 0.7635], ["Al", 0.5678, 0.6492, 0.4047], ["Al", 0.3893, 0.8624, 0.6879], ["Zr", 0.7442, 0.4722, 0.1957], ["Zr", 0.2569, 0.719, 0.4486], ["O", 0.2412, 0.0605, 0.1325], ["Al", 0.2427, 0.6706, 0.0855], ["N", 0.2341, 0.3312, 0.2012], ["O", 0.2741, 0.5953, 0.9498], ["Zr", 0.7221, 0.8172, 0.308], ["Zr", 0.9013, 0.038, 0.6922], ["Al", 0.846, 0.1851, 0.1734], ["O", 0.9509, 0.4983, 0.8446], ["Al", 0.6353, 0.8997, 0.5572], ["O", 0.508, 0.3957, 0.351], ["O", 0.1149, 0.0179, 0.3585], ["O", 0.6204, 0.4407, 0.0408], ["O", 0.7462, 0.1144, 0.7646], ["O", 0.6179, 0.5413, 0.5181], ["N", 0.0412, 0.3022, 0.4181], ["O", 0.7764, 0.8906, 0.6415], ["O", 0.8718, 0.7428, 0.2035], ["O", 0.5333, 0.3764, 0.6436], ["N", 0.6277, 0.9791, 0.4062], ["O", 0.5354, 0.786, 0.297], ["O", 0.9596, 0.4645, 0.2592], ["O", 0.304, 0.2333, 0.6684], ["O", 0.1667, 0.2251, 0.943], ["O", 0.6014, 0.2254, 0.4692], ["Zr", 0.1786, 0.3523, 0.5747], ["O", 0.2578, 0.9631, 0.6564], ["O", 0.4072, 0.6207, 0.4057], ["Zr", 0.915, 0.7843, 0.5423], ["Zr", 0.4622, 0.9495, 0.3167], ["O", 0.4339, 0.2677, 0.0785], ["O", 0.8291, 0.1308, 0.318], ["O", 0.5397, 0.2095, 0.7907], ["Zr", 0.3423, 0.941, 0.9796], ["O", 0.9308, 0.7348, 0.9427], ["O", 0.815, 0.2863, 0.8931], ["O", 0.0836, 0.6441, 0.1006], ["O", 0.5302, 0.9433, 0.917], ["O", 0.8285, 0.1152, 0.5403], ["O", 0.97, 0.1215, 0.8546], ["O", 0.1013, 0.8175, 0.5449], ["Al", 0.6045, 0.9845, 0.0494], ["Al", 0.4228, 0.3092, 0.7413], ["O", 0.0272, 0.4751, 0.5979], ["O", 0.3295, 0.812, 0.8362], ["Zr", 0.2771, 0.4123, 0.0215], ["N", 0.3068, 0.8965, 0.4036], ["Al", 0.3292, 0.1926, 0.1796], ["O", 0.0871, 0.2915, 0.7308], ["Al", 0.6376, 0.3883, 0.4709], ["Al", 0.1799, 0.9647, 0.5055], ["Zr", 0.33, 0.4666, 0.3199], ["Al", 0.7987, 0.1138, 0.9204], ["N", 0.0663, 0.0757, 0.5971], ["O", 0.8387, 0.5264, 0.0448], ["O", 0.7134, 0.9073, 0.1393], ["O", 0.6525, 0.1327, 0.0053], ["Al", 0.9855, 0.5767, 0.9876], ["O", 0.6749, 0.6144, 0.2823], ["O", 0.2724, 0.4871, 0.6353], ["Zr", 0.7017, 0.2925, 0.7326], ["Zr", 0.0148, 0.647, 0.2735], ["O", 0.692, 0.68, 0.9052]]}, "structure_after_r2scan": {"lattice_angstrom": [[10.832, 0.142, 0.08], [0.142, 11.3, -0.129], [0.08, -0.129, 11.131]], "sites_fractional": [["Al", 0.453, 0.2526, 0.4012], ["O", 0.8655, 0.6642, 0.6855], ["Zr", 0.0832, 0.0828, 0.0301], ["O", 0.999, 0.2336, 0.1648], ["Zr", 0.9085, 0.4413, 0.4627], ["Al", 0.7076, 0.1089, 0.4263], ["Al", 0.7151, 0.5248, 0.9366], ["O", 0.6624, 0.7572, 0.485], ["O", 0.3121, 0.3218, 0.4478], ["N", 0.1488, 0.9669, 0.8998], ["O", 0.7781, 0.3594, 0.5804], ["Zr", 0.9843, 0.1294, 0.4333], ["Zr", 0.7899, 0.7832, 0.8174], ["O", 0.3669, 0.4119, 0.8544], ["O", 0.3549, 0.0733, 0.8466], ["O", 0.2743, 0.8278, 0.1194], ["O", 0.0484, 0.9349, 0.1435], ["Zr", 0.0002, 0.3235, 0.8828], ["O", 0.3232, 0.5541, 0.1624], ["Al", 0.5128, 0.0532, 0.7888], ["O", 0.7243, 0.2833, 0.1604], ["O", 0.1768, 0.5564, 0.3856], ["Al", 0.1744, 0.9039, 0.2478], ["Al", 0.5995, 0.281, 0.0554], ["O", 0.9644, 0.871, 0.735], ["O", 0.4157, 0.1434, 0.2975], ["O", 0.4951, 0.6292, 0.7361], ["O", 0.8673, 0.8769, 0.4085], ["O", 0.3096, 0.7354, 0.6262], ["O", 0.8821, 0.0788, 0.0591], ["Zr", 0.8942, 0.8702, 0.0711], ["Zr", 0.3233, 0.5966, 0.7755], ["O", 0.097, 0.4414, 0.9951], ["O", 0.6846, 0.4644, 0.7915], ["O", 0.478, 0.976, 0.1234], ["Al", 0.5925, 0.5253, 0.6721], ["Al", 0.0745, 0.3377, 0.255], ["O", 0.9163, 0.6284, 0.4361], ["Zr", 0.1454, 0.8347, 0.7603], ["O", 0.7608, 0.3953, 0.3617], ["N", 0.5162, 0.9479, 0.6608], ["O", 0.1358, 0.7632, 0.3058], ["Zr", 0.1856, 0.1208, 0.7659], ["Al", 0.9947, 0.5745, 0.7209], ["O", 0.7837, 0.9378, 0.9215], ["O", 0.1232, 0.6555, 0.7685], ["Al", 0.574, 0.6468, 0.4074], ["Al", 0.3892, 0.8583, 0.6907], ["Zr", 0.7462, 0.468, 0.1951], ["Zr", 0.2584, 0.719, 0.45], ["O", 0.2525, 0.074, 0.115], ["Al", 0.2473, 0.6768, 0.0913], ["N", 0.2372, 0.3376, 0.2019], ["O", 0.2847, 0.6015, 0.9556], ["Zr", 0.7227, 0.8153, 0.3054], ["Zr", 0.8966, 0.0354, 0.6896], ["Al", 0.8473, 0.1827, 0.1773], ["O", 0.946, 0.5004, 0.8459], ["Al", 0.6312, 0.8994, 0.5542], ["O", 0.5095, 0.3921, 0.3493], ["O", 0.1091, 0.0141, 0.3612], ["O", 0.6251, 0.4405, 0.0404], ["O", 0.7397, 0.1123, 0.7679], ["O", 0.6252, 0.5386, 0.517], ["N", 0.0409, 0.3038, 0.422], ["O", 0.7704, 0.8896, 0.6434], ["O", 0.8771, 0.747, 0.2015], ["O", 0.535, 0.3791, 0.6402], ["N", 0.6228, 0.9757, 0.4043], ["O", 0.5351, 0.7848, 0.294], ["O", 0.9633, 0.4642, 0.2602], ["O", 0.2986, 0.2323, 0.6707], ["O", 0.1577, 0.2223, 0.9354], ["O", 0.5994, 0.224, 0.4664], ["Zr", 0.1763, 0.3531, 0.5775], ["O", 0.2506, 0.9563, 0.6603], ["O", 0.4122, 0.6195, 0.4051], ["Zr", 0.9088, 0.7812, 0.5446], ["Zr", 0.4611, 0.9476, 0.3066], ["O", 0.4367, 0.2771, 0.0737], ["O", 0.8276, 0.126, 0.3183], ["O", 0.5326, 0.2124, 0.7815], ["Zr", 0.3476, 0.9442, 0.979], ["O", 0.9304, 0.7369, 0.9422], ["O", 0.8095, 0.2867, 0.8942], ["O", 0.0851, 0.6466, 0.0998], ["O", 0.5337, 0.9476, 0.908], ["O", 0.8215, 0.1108, 0.5404], ["O", 0.9658, 0.12, 0.8471], ["O", 0.0975, 0.816, 0.5445], ["Al", 0.6191, 0.9816, 0.0371], ["Al", 0.4164, 0.317, 0.734], ["O", 0.0275, 0.4805, 0.5995], ["O", 0.3308, 0.8107, 0.8374], ["Zr", 0.2841, 0.4226, 0.024], ["N", 0.3024, 0.894, 0.3981], ["Al", 0.3344, 0.1994, 0.1713], ["O", 0.075, 0.2912, 0.7257], ["Al", 0.6373, 0.3841, 0.4701], ["Al", 0.1731, 0.9608, 0.5091], ["Zr", 0.3309, 0.4669, 0.3217], ["Al", 0.8003, 0.1175, 0.9202], ["N", 0.0634, 0.0758, 0.5963], ["O", 0.8422, 0.5294, 0.0487], ["O", 0.7189, 0.9121, 0.1455], ["O", 0.6515, 0.1341, 0.0034], ["Al", 0.9884, 0.5795, 0.9866], ["O", 0.6818, 0.6118, 0.2834], ["O", 0.2795, 0.4765, 0.6475], ["Zr", 0.6989, 0.2893, 0.7301], ["Zr", 0.0128, 0.6423, 0.274], ["O", 0.692, 0.6751, 0.9054]]}, "run_times": ["r²SCAN and HSE06 on the channel's crystal in our DFT code (4 atoms): 11 s on 16 vCPUs (Intel Xeon).", "melt, quench and vibrations of the glass with PET-MAD, 6 runs (112 atoms): 887 to 1,583 s each on 4 vCPUs (AMD EPYC, Intel Xeon).", "r²SCAN relaxation of the glass in our DFT code, 6 runs (112 atoms): 114 to 957 s each on 16 vCPUs (AMD EPYC).", "levels of the glass in our DFT code, once with HSE06 and twice with dielectric-dependent PBE0, 6 runs (112 atoms): 192 to 459 s each on 16 vCPUs (AMD EPYC, Intel Xeon).", "melt and quench of the insulator on the channel with PET-MAD, 10 runs (294 atoms): 659 to 1,315 s each on 16 vCPUs (AMD EPYC, Intel Xeon).", "r²SCAN relaxation of the stack in our DFT code, 10 runs (384 atoms): 292 to 704 s each on 16 vCPUs (AMD EPYC)."]}